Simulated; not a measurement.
{"formula": "C14H14N2O6Sn", "space_group": "C2/c", "property": "Bader charges", "method": {"name": "r²SCAN+rVV10, with Bader's analysis of the density", "program": "our DFT code", "known_error": "In our tests on over 100 crystals, our DFT code's and VASP's mean charges of an element differed by 0.01 e in the median, and by about 0.3 e at most, in perchlorates, where our DFT code's match a calculation with all the electrons."}, "notes": ["Sites are numbered by element in the order of the structure's list, and are given only where an element's atoms differ by 0.05 e or more.", "A Bader charge is not an oxidation state: in a salt it's usually smaller, and in an alloy it also counts how the atoms share the space.", "Our own script averages the atoms' charges, and gives any maximum of the density on a bond between two like atoms of a non-metal or metalloid to those atoms.", "The values leave out spin–orbit coupling.", "The remaining notes are on the crystal's structure and ground state.", "In a crystal of molecules, the gap in r²SCAN+rVV10 was typically 35 to 45% narrower than by G₀W₀ in our tests."], "structure": {"cell": {"a": 9.101, "b": 13.156, "c": 12.755, "beta": 109.1}, "sites": [["N", "8f", 0.2008, 0.1197, 0.1759], ["H", "8f", 0.0474, 0.434, 0.5735], ["H", "8f", 0.0682, 0.1788, 0.8914], ["H", "8f", 0.1087, 0.1629, 0.4704], ["H", "8f", 0.1029, 0.4244, 0.3807], ["H", "8f", 0.1782, 0.0612, 0.4059], ["H", "8f", 0.1736, 0.0351, 0.6848], ["H", "8f", 0.2667, 0.184, 0.4183], ["Sn", "4e", 0, 0.1841, 0.25], ["C", "8f", 0.0513, 0.4192, 0.8991], ["C", "8f", 0.093, 0.319, 0.8857], ["C", "8f", 0.1356, 0.4974, 0.8747], ["C", "8f", 0.1585, 0.1429, 0.4064], ["C", "8f", 0.2192, 0.303, 0.8473], ["C", "8f", 0.2312, 0.3012, 0.1699], ["C", "8f", 0.2397, 0.0246, 0.1624], ["O", "8f", 0.014, 0.2408, 0.908], ["O", "8f", 0.1167, 0.3113, 0.2068], ["O", "8f", 0.1973, 0.125, 0.8522]], "relaxed_in": "r²SCAN+rVV10", "starting_structure": "a measured one from the Crystallography Open Database"}, "values": {"mean_charges_e": {"N": -1.37, "H": 0.16, "Sn": 2.02, "C": 0.42, "O": -1.24}, "charges_of_unlike_sites_e": {"H1": 0.09, "H2": 0.64, "H3": 0.06, "H4": 0.11, "H5": 0.06, "H6": 0.1, "H7": 0.06, "C1": 0.0, "C2": 0.61, "C3": 0.0, "C4": -0.46, "C5": 0.54, "C6": 1.7, "C7": 0.56}, "mean_basin_volumes_Å3": {"N": 13.5, "H": 5.7, "Sn": 14.3, "C": 9.3, "O": 16.9}}, "ground_state": {"method": "r²SCAN+rVV10", "program": "our DFT code", "energy_above_hull_meV_per_atom": 212, "magnetic_order": "none"}, "notes_on_the_results": {"notes": ["The basins leave out 2% of the cell, where the density is under 0.001 electrons per bohr³.", "The remaining notes are on the crystal's structure and ground state.", "Its volume ends 7% smaller than in the measured structure from which it began. The calculation leaves out thermal and zero-point expansion."]}, "run_times": {"this_property": ["Our DFT code, r²SCAN+rVV10 single point with Bader charges (74 atoms, 63 k-points): 35 s on 16 vCPUs (AMD EPYC)."]}}